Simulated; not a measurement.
{"formula": "K4Y3ScS8", "space_group": "R-3m", "property": "effective masses", "method": {"name": "r²SCAN+rVV10 without spin–orbit coupling or phonons, as the bare bands' conductivity masses, averaged over each edge's carriers at 300 K", "program": "The DFT code and BoltzTraP2 26.3.1", "known_error": "In our tests against HSE06 with spin–orbit coupling, r²SCAN's mean masses were 8% off for the electrons of 12 semiconductors and 13% off for the holes of nine, which were mostly too light."}, "notes": ["A carrier's mass is the harmonic mean over directions.", "The distance to the next band is the least at one k-point, among the states within 0.1 eV of the edge.", "Spin–orbit coupling splits a degenerate valence top, and can make the holes' density-of-states mass lighter.", "The calculated cell is nearly 4 copies of a smaller one. That folds the bands, so the next band can be the same one, brought from another wavevector.", "The remaining notes are on the crystal's structure and ground state.", "The gap in r²SCAN+rVV10 is typically 20 to 30% too narrow, by our tests."], "structure": {"cell": {"a": 7.947, "c": 21.774}, "sites": [["K", "3a", 0, 0, 0], ["K", "9e", 0.5, 0, 0], ["Y", "9d", 0.5, 0, 0.5], ["Sc", "3b", 0, 0, 0.5], ["S", "6c", 0, 0, 0.2353], ["S", "18h", 0.1612, 0.8388, 0.5668]], "relaxed_in": "r²SCAN+rVV10", "starting_structure": "a calculated one from the Alexandria database"}, "values": {"electron_mass_mₑ": 0.78, "electron_masses_by_direction_mₑ": {"in the ab plane": 0.69, "along c": 1.1}, "electron_density_of_states_mass_mₑ": 0.8, "effective_density_of_conduction_states_at_300_K_per_cm3": 1.8e+19, "distance_to_the_next_conduction_band_eV": 0.05, "hole_mass_mₑ": 0.86, "hole_masses_by_direction_mₑ": {"in the ab plane": 0.62, "along c": 3.8}, "hole_density_of_states_mass_mₑ": 1.7, "effective_density_of_valence_states_at_300_K_per_cm3": 5.4e+19, "distance_to_the_next_valence_band_eV": 0.0}, "ground_state": {"method": "r²SCAN+rVV10", "program": "dft", "energy_above_hull_meV_per_atom": 9, "magnetic_order": "none"}, "notes_on_the_results": {"notes": ["Two bands meet at the valence top, to within 5 meV."]}, "run_times": {"this_property": ["r²SCAN+rVV10 single point with band energies, 6 runs (16 atoms, 3×3×3 k-mesh): from 10 s (bands at 29 k-points) to 27 s (bands at 320 k-points) on 16 vCPUs (Intel Xeon), summing to 90 s.", "BoltzTraP2, band interpolation and Boltzmann transport (16 atoms, 6 bands, 281 irreducible k-points): 13 s on 4 vCPUs (AMD EPYC).", "Together these used 25 vCPU-minutes."]}}